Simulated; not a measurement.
{"formula": "ZrTeS", "space_group": "P3m1", "property": "orbital make-up of the electronic states", "method": {"name": "r²SCAN+rVV10, with Löwdin's projections of the states", "program": "our DFT code", "known_error": "In our tests on 61 crystals, our DFT code and VASP agreed within 0.05 eV on a centre and 1 point on a share nine times in ten, but another choice of orbitals often changes a share by 10 to 60% of itself, and typically moves a centre by 0.1 eV, or by 0.3 for an early metal's d and 0.7 for a metal's p."}, "notes": ["Our DFT code projects the states on free atoms' orbitals, made orthogonal by Löwdin's method, and our own script averages over energy, so counts and shares are approximate.", "A shell's centre is the mean energy of the middle 80% of its filled states, over all its element's atoms, and its marks are the means around their 10% and 90% points. Its count includes its share of the bonds, so a formally empty shell has one too.", "Energies are from the Fermi level, and states are counted down to −17 eV. A shell may have gaps between its marks, so its centre is a mean and needn't be a level. Weight in a distant band can pull a mark far out, and the centre too.", "Densities of states are of both spins, and are converged to about 5%, except beside narrow peaks and in dips. Those at the Fermi level are averaged over about 0.1 eV, so beside a steep edge they take in its tail.", "The rest of the states lies in shells that aren't named, such as most elements' outer s, or in no orbital, as between the atoms. Most metals' empty p shells aren't projected on, so their neighbours' counts and shares take in part of that weight.", "These states are calculated without spin–orbit coupling, which would split Te 5p."], "caution": "The crystal's structure or ground state is in some doubt; see the notes after the results.", "values": {"filled_shells": {"Zr 4d": {"electrons_per_atom": 2.7, "centre_eV": null, "lower_mark_eV": null, "upper_mark_eV": -1.5}, "Te 5s": {"electrons_per_atom": 1.8, "centre_eV": -11.17, "lower_mark_eV": -11.7, "upper_mark_eV": -8.3}, "Te 5p": {"electrons_per_atom": 4.3, "centre_eV": -2.65, "lower_mark_eV": -4.7, "upper_mark_eV": -1.3}, "S 3p": {"electrons_per_atom": 4.6, "centre_eV": -4.06, "lower_mark_eV": -5.1, "upper_mark_eV": -2.3}}, "states_at_the_fermi_level_per_eV_per_atom": 0.044, "mean_states_per_eV_per_atom_in_ranges_from_the_fermi_level": {"−1.5 to 0 eV": 0.25, "−0.3 to 0 eV": 0.037, "0 to 0.3 eV": null, "0 to 1.5 eV": 0.56}, "shares_at_the_fermi_level_percent": {"Zr 4d": 68, "S 3p": 17, "Te 5p": 9, "Te 5s": 1, "the rest": 6}, "states_at_the_fermi_level_per_eV_per_atom_of_its_element": {"Zr 4d": 0.09, "Te 5s": 0.001, "Te 5p": 0.012, "S 3p": 0.023}}, "structure": {"cell": {"a": 3.832, "c": 6.36}, "sites": [["Zr", "1a", 0, 0, 0], ["Te", "1b", "1/3", "2/3", 0.2981], ["S", "1c", "2/3", "1/3", 0.7974]], "relaxed_in": "r²SCAN+rVV10", "starting_structure": "a calculated one, made by putting other elements into a structure from the Materials Project or the Crystallography Open Database and relaxing it with the learned potential PET-OMat"}, "ground_state": {"method": "r²SCAN+rVV10", "program": "our DFT code", "energy_above_hull_meV_per_atom": 7, "magnetic_order": "none"}, "notes_on_the_results": {"notes": ["Part of Zr 4d lies far down, among the s bands, which pull its lower mark down to −9.3 eV, and can pull its centre too, which comes out at −3.78 eV, so neither is given as a value.", "No value is given for the mean density of states from 0 to 0.3 eV, since the k-mesh may be too coarse for it.", "Within 1.5 eV of the Fermi level the density of states, per eV and atom and averaged over about 0.1 eV, is highest (1.28) at +0.70 eV. It stays above half of that from +0.43 to +0.88 eV. Within 1.5 eV of the Fermi level it is lowest (0.025) at −0.05 eV.", "The remaining notes are on the crystal's structure and ground state.", "The ground state's bands, in r²SCAN+rVV10, touch or overlap only slightly, and that functional can close a real gap."]}, "run_times": {"this_property": ["Our DFT code, r²SCAN+rVV10 single point with density of states (3 atoms, 726 k-points, 4,400-point k-mesh for the density of states): 30 s on 4 vCPUs (AMD EPYC)."]}}